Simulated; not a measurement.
{"material": "amorphous La₀.₆Ba₀.₄O₁.₃ on 4H-SiC", "family": "amorphous insulators on GaN and silicon carbide", "design": {"channel": "4H-SiC", "host": "La", "guest": "Ba", "share": 0.4, "nitrogen": 0}, "what": "one periodic stack of amorphous La₀.₆Ba₀.₄O₁.₃ and 4H-SiC(0001), with two interfaces", "formula": "Ba15La22C120H24O60Si120", "method": "Quenched from the melt with the learned potential PET-MAD, and partly relaxed in r²SCAN with the channel's inner planes held. The barriers use this stack's line-up, HSE06 edges for the channel, and dielectric-dependent PBE0 edges for the vibrating glass. The channel is two mirrored halves, whose backs are capped with hydrogen and face each other across a gap.", "check_against_measurements": {"summary": "Barriers for holes were compared with 18 photoemission values from three groups, mostly of simple oxides on GaN. A change of insulator within one group's values was 0.63 eV off, against 1.03 eV for predicting no change, but among the metal oxides alone it was hardly better than predicting no change. Barriers for electrons failed the same check (1.6 eV off, no better than no change), and oxynitrides, the interface's own dipole and the other properties are unchecked.", "properties": {"barrier for holes": {"bar": "missed, with an error in a change of 0.63 eV, where 0.5 was allowed and predicting no change gives 1.03", "least_change_taken_as_resolved": "0.65 eV"}}, "failed": {"barrier for electrons": "an error in a change of 1.63 eV, against a bar of 0.50 and 1.60 for predicting no change"}}, "caveats": ["The hybrid's gaps of these glasses can miss those of real films by about 2 eV either way. Silica's is 9.9 eV against a measured 8.9 (Afanas'ev and Stesmans, 2000), and MgO's barriers on GaN are 2.3 eV for holes and 0.1 for electrons, against a measured 1.2 and 2.8 (Supardan and colleagues, 2019)."], "caution": "Some of these results are doubtful; see the notes after them.", "quench_ps": 13.8, "barriers_ev": {"electrons": -0.984, "holes": 2.359}, "r2scan_gap_at_one_k_point_ev": 1.678, "largest_force_left_ev_angstrom": 0.146, "structure_from_learned_potential": {"lattice_angstrom": [[9.228, 5.328, 0.0], [-9.228, 5.328, 0.0], [0.0, 0.0, 49.841]], "sites_fractional": [["Si", 0.9905, 0.4948, 0.5504], ["Si", 0.163, 0.8297, 0.5521], ["Si", 0.0024, 0.0054, 0.5512], ["Si", 0.1673, 0.3422, 0.5509], ["Si", 0.3332, 0.6689, 0.551], ["Si", 0.3353, 0.1644, 0.552], ["Si", 0.5003, 0.4972, 0.5505], ["Si", 0.6693, 0.8363, 0.5516], ["Si", 0.5031, 0.9988, 0.5501], ["Si", 0.6654, 0.3312, 0.5432], ["Si", 0.8277, 0.663, 0.5508], ["Si", 0.8383, 0.1712, 0.5496], ["C", 0.1624, 0.6636, 0.5384], ["C", 0.3324, 0.997, 0.5384], ["C", 0.171, 0.1717, 0.5386], ["C", 0.3366, 0.5035, 0.5377], ["C", 0.5015, 0.8332, 0.5375], ["C", 0.4971, 0.3303, 0.5366], ["C", 0.665, 0.6672, 0.5378], ["C", 0.8345, 0.0018, 0.5376], ["C", 0.668, 0.1652, 0.5363], ["C", 0.8307, 0.5009, 0.5358], ["C", 0.998, 0.8327, 0.5387], ["C", 0.0, 0.3357, 0.5365], ["Si", 0.166, 0.6662, 0.5002], ["Si", 0.3323, 0.9989, 0.5002], ["Si", 0.1675, 0.1676, 0.5003], ["Si", 0.334, 0.501, 0.4999], ["Si", 0.5001, 0.8328, 0.4998], ["Si", 0.4986, 0.3326, 0.4988], ["Si", 0.6662, 0.6674, 0.4999], ["Si", 0.8336, 0.0, 0.4998], ["Si", 0.6669, 0.1659, 0.4986], ["Si", 0.8336, 0.5008, 0.4984], ["Si", 0.9997, 0.8334, 0.5003], ["Si", 0.0006, 0.3339, 0.4993], ["C", 0.1667, 0.5, 0.4868], ["C", 0.3333, 0.8333, 0.4868], ["C", 0.1667, 1.0, 0.4868], ["C", 0.3333, 0.3333, 0.4868], ["C", 0.5, 0.6667, 0.4868], ["C", 0.5, 0.1667, 0.4868], ["C", 0.6667, 0.5, 0.4868], ["C", 0.8333, 0.8333, 0.4868], ["C", 0.6667, 1.0, 0.4868], ["C", 0.8333, 0.3333, 0.4868], ["C", 0.0, 0.6667, 0.4868], ["C", 0.0, 0.1667, 0.4868], ["Si", 0.1667, 0.5, 0.4488], ["Si", 0.3333, 0.8333, 0.4488], ["Si", 0.1667, 1.0, 0.4488], ["Si", 0.3333, 0.3333, 0.4488], ["Si", 0.5, 0.6667, 0.4488], ["Si", 0.5, 0.1667, 0.4488], ["Si", 0.6667, 0.5, 0.4488], ["Si", 0.8333, 0.8333, 0.4488], ["Si", 0.6667, 1.0, 0.4488], ["Si", 0.8333, 0.3333, 0.4488], ["Si", 0.0, 0.6667, 0.4488], ["Si", 0.0, 0.1667, 0.4488], ["C", 0.1667, 0.6667, 0.4361], ["C", 0.3333, 0.0, 0.4361], ["C", 0.1667, 0.1667, 0.4361], ["C", 0.3333, 0.5, 0.4361], ["C", 0.5, 0.8333, 0.4361], ["C", 0.5, 0.3333, 0.4361], ["C", 0.6667, 0.6667, 0.4361], ["C", 0.8333, 0.0, 0.4361], ["C", 0.6667, 0.1667, 0.4361], ["C", 0.8333, 0.5, 0.4361], ["C", 0.0, 0.8333, 0.4361], ["C", 0.0, 0.3333, 0.4361], ["Si", 0.1667, 0.6667, 0.3983], ["Si", 0.3333, 0.0, 0.3983], ["Si", 0.1667, 0.1667, 0.3983], ["Si", 0.3333, 0.5, 0.3983], ["Si", 0.5, 0.8333, 0.3983], ["Si", 0.5, 0.3333, 0.3983], ["Si", 0.6667, 0.6667, 0.3983], ["Si", 0.8333, 0.0, 0.3983], ["Si", 0.6667, 0.1667, 0.3983], ["Si", 0.8333, 0.5, 0.3983], ["Si", 0.0, 0.8333, 0.3983], ["Si", 0.0, 0.3333, 0.3983], ["C", 1.0, 0.5, 0.3858], ["C", 0.1667, 0.8333, 0.3858], ["C", 0.0, 0.0, 0.3858], ["C", 0.1667, 0.3333, 0.3858], ["C", 0.3333, 0.6667, 0.3858], ["C", 0.3333, 0.1667, 0.3858], ["C", 0.5, 0.5, 0.3858], ["C", 0.6667, 0.8333, 0.3858], ["C", 0.5, 1.0, 0.3858], ["C", 0.6667, 0.3333, 0.3858], ["C", 0.8333, 0.6667, 0.3858], ["C", 0.8333, 0.1667, 0.3858], ["Si", 1.0, 0.5, 0.3478], ["Si", 0.1667, 0.8333, 0.3478], ["Si", 0.0, 0.0, 0.3478], ["Si", 0.1667, 0.3333, 0.3478], ["Si", 0.3333, 0.6667, 0.3478], ["Si", 0.3333, 0.1667, 0.3478], ["Si", 0.5, 0.5, 0.3478], ["Si", 0.6667, 0.8333, 0.3478], ["Si", 0.5, 1.0, 0.3478], ["Si", 0.6667, 0.3333, 0.3478], ["Si", 0.8333, 0.6667, 0.3478], ["Si", 0.8333, 0.1667, 0.3478], ["C", 0.1667, 0.6667, 0.3351], ["C", 0.3333, 0.0, 0.3351], ["C", 0.1667, 0.1667, 0.3351], ["C", 0.3333, 0.5, 0.3351], ["C", 0.5, 0.8333, 0.3351], ["C", 0.5, 0.3333, 0.3351], ["C", 0.6667, 0.6667, 0.3351], ["C", 0.8333, 0.0, 0.3351], ["C", 0.6667, 0.1667, 0.3351], ["C", 0.8333, 0.5, 0.3351], ["C", 0.0, 0.8333, 0.3351], ["C", 0.0, 0.3333, 0.3351], ["H", 0.1667, 0.6667, 0.3136], ["H", 0.3333, 0.0, 0.3136], ["H", 0.1667, 0.1667, 0.3136], ["H", 0.3333, 0.5, 0.3136], ["H", 0.5, 0.8333, 0.3136], ["H", 0.5, 0.3333, 0.3136], ["H", 0.6667, 0.6667, 0.3136], ["H", 0.8333, 0.0, 0.3136], ["H", 0.6667, 0.1667, 0.3136], ["H", 0.8333, 0.5, 0.3136], ["H", 0.0, 0.8333, 0.3136], ["H", 0.0, 0.3333, 0.3136], ["Si", 0.9985, 0.5015, 0.0], ["Si", 0.1642, 0.8326, 0.0001], ["Si", 0.0046, 0.0093, 0.0005], ["Si", 0.1745, 0.3404, 0.9999], ["Si", 0.3368, 0.6695, 0.0002], ["Si", 0.3359, 0.1687, 0.0009], ["Si", 0.5032, 0.5044, 0.9998], ["Si", 0.6748, 0.8415, 0.9986], ["Si", 0.499, 1.0, 0.9997], ["Si", 0.6651, 0.3325, 0.9995], ["Si", 0.832, 0.6664, 0.9994], ["Si", 0.8364, 0.1709, 0.9988], ["C", 0.1672, 0.6676, 0.0125], ["C", 0.3325, 0.9994, 0.0127], ["C", 0.1711, 0.1724, 0.013], ["C", 0.3375, 0.5043, 0.0129], ["C", 0.5045, 0.8364, 0.012], ["C", 0.502, 0.3365, 0.0126], ["C", 0.6691, 0.6716, 0.0119], ["C", 0.8367, 0.0061, 0.0125], ["C", 0.6677, 0.1673, 0.0118], ["C", 0.8318, 0.5004, 0.0124], ["C", 0.9988, 0.8359, 0.0119], ["C", 0.0031, 0.336, 0.0117], ["Si", 0.1667, 0.6667, 0.0504], ["Si", 0.3332, 0.9996, 0.0505], ["Si", 0.1674, 0.1678, 0.0507], ["Si", 0.334, 0.5006, 0.0506], ["Si", 0.5011, 0.8339, 0.0502], ["Si", 0.5006, 0.3341, 0.0505], ["Si", 0.6671, 0.6677, 0.0501], ["Si", 0.8335, 0.001, 0.0504], ["Si", 0.667, 0.1667, 0.0501], ["Si", 0.8328, 0.5, 0.0504], ["Si", 0.9995, 0.8336, 0.0502], ["Si", 0.0004, 0.3335, 0.0501], ["C", 0.1667, 0.5, 0.063], ["C", 0.3333, 0.8333, 0.063], ["C", 0.1667, 1.0, 0.063], ["C", 0.3333, 0.3333, 0.063], ["C", 0.5, 0.6667, 0.063], ["C", 0.5, 0.1667, 0.063], ["C", 0.6667, 0.5, 0.063], ["C", 0.8333, 0.8333, 0.063], ["C", 0.6667, 1.0, 0.063], ["C", 0.8333, 0.3333, 0.063], ["C", 0.0, 0.6667, 0.063], ["C", 0.0, 0.1667, 0.063], ["Si", 0.1667, 0.5, 0.101], ["Si", 0.3333, 0.8333, 0.101], ["Si", 0.1667, 1.0, 0.101], ["Si", 0.3333, 0.3333, 0.101], ["Si", 0.5, 0.6667, 0.101], ["Si", 0.5, 0.1667, 0.101], ["Si", 0.6667, 0.5, 0.101], ["Si", 0.8333, 0.8333, 0.101], ["Si", 0.6667, 1.0, 0.101], ["Si", 0.8333, 0.3333, 0.101], ["Si", 0.0, 0.6667, 0.101], ["Si", 0.0, 0.1667, 0.101], ["C", 0.1667, 0.6667, 0.1137], ["C", 0.3333, 0.0, 0.1137], ["C", 0.1667, 0.1667, 0.1137], ["C", 0.3333, 0.5, 0.1137], ["C", 0.5, 0.8333, 0.1137], ["C", 0.5, 0.3333, 0.1137], ["C", 0.6667, 0.6667, 0.1137], ["C", 0.8333, 0.0, 0.1137], ["C", 0.6667, 0.1667, 0.1137], ["C", 0.8333, 0.5, 0.1137], ["C", 0.0, 0.8333, 0.1137], ["C", 0.0, 0.3333, 0.1137], ["Si", 0.1667, 0.6667, 0.1516], ["Si", 0.3333, 0.0, 0.1516], ["Si", 0.1667, 0.1667, 0.1516], ["Si", 0.3333, 0.5, 0.1516], ["Si", 0.5, 0.8333, 0.1516], ["Si", 0.5, 0.3333, 0.1516], ["Si", 0.6667, 0.6667, 0.1516], ["Si", 0.8333, 0.0, 0.1516], ["Si", 0.6667, 0.1667, 0.1516], ["Si", 0.8333, 0.5, 0.1516], ["Si", 0.0, 0.8333, 0.1516], ["Si", 0.0, 0.3333, 0.1516], ["C", 1.0, 0.5, 0.1641], ["C", 0.1667, 0.8333, 0.1641], ["C", 0.0, 0.0, 0.1641], ["C", 0.1667, 0.3333, 0.1641], ["C", 0.3333, 0.6667, 0.1641], ["C", 0.3333, 0.1667, 0.1641], ["C", 0.5, 0.5, 0.1641], ["C", 0.6667, 0.8333, 0.1641], ["C", 0.5, 1.0, 0.1641], ["C", 0.6667, 0.3333, 0.1641], ["C", 0.8333, 0.6667, 0.1641], ["C", 0.8333, 0.1667, 0.1641], ["Si", 1.0, 0.5, 0.2021], ["Si", 0.1667, 0.8333, 0.2021], ["Si", 0.0, 0.0, 0.2021], ["Si", 0.1667, 0.3333, 0.2021], ["Si", 0.3333, 0.6667, 0.2021], ["Si", 0.3333, 0.1667, 0.2021], ["Si", 0.5, 0.5, 0.2021], ["Si", 0.6667, 0.8333, 0.2021], ["Si", 0.5, 1.0, 0.2021], ["Si", 0.6667, 0.3333, 0.2021], ["Si", 0.8333, 0.6667, 0.2021], ["Si", 0.8333, 0.1667, 0.2021], ["C", 0.1667, 0.6667, 0.2147], ["C", 0.3333, 0.0, 0.2147], ["C", 0.1667, 0.1667, 0.2147], ["C", 0.3333, 0.5, 0.2147], ["C", 0.5, 0.8333, 0.2147], ["C", 0.5, 0.3333, 0.2147], ["C", 0.6667, 0.6667, 0.2147], ["C", 0.8333, 0.0, 0.2147], ["C", 0.6667, 0.1667, 0.2147], ["C", 0.8333, 0.5, 0.2147], ["C", 0.0, 0.8333, 0.2147], ["C", 0.0, 0.3333, 0.2147], ["H", 0.1667, 0.6667, 0.2362], ["H", 0.3333, 0.0, 0.2362], ["H", 0.1667, 0.1667, 0.2362], ["H", 0.3333, 0.5, 0.2362], ["H", 0.5, 0.8333, 0.2362], ["H", 0.5, 0.3333, 0.2362], ["H", 0.6667, 0.6667, 0.2362], ["H", 0.8333, 0.0, 0.2362], ["H", 0.6667, 0.1667, 0.2362], ["H", 0.8333, 0.5, 0.2362], ["H", 0.0, 0.8333, 0.2362], ["H", 0.0, 0.3333, 0.2362], ["La", 0.6594, 0.0905, 0.9325], ["O", 0.5675, 0.0269, 0.8412], ["O", 0.3194, 0.097, 0.7747], ["O", 0.5276, 0.5818, 0.7724], ["La", 0.6709, 0.5805, 0.8074], ["O", 0.6211, 0.5217, 0.9068], ["Ba", 0.5281, 0.7051, 0.9332], ["O", 0.2175, 0.0126, 0.6493], ["O", 0.8408, 0.1753, 0.9653], ["La", 0.4598, 0.5376, 0.8719], ["O", 0.0133, 0.4207, 0.9149], ["La", 0.3581, 0.9757, 0.6142], ["O", 0.5065, 0.4754, 0.5826], ["O", 0.6442, 0.4318, 0.7057], ["O", 0.0402, 0.183, 0.8458], ["O", 0.8897, 0.0201, 0.6433], ["La", 0.3063, 0.5633, 0.6816], ["Ba", 0.1818, 0.2185, 0.6164], ["O", 0.6028, 0.1776, 0.6307], ["Ba", 0.3603, 0.3009, 0.7394], ["O", 0.6597, 0.3257, 0.9664], ["O", 0.8115, 0.798, 0.8296], ["O", 0.5652, 0.7834, 0.8769], ["O", 0.236, 0.4607, 0.6408], ["Ba", 0.0355, 0.6096, 0.8028], ["O", 0.2649, 0.3628, 0.8976], ["O", 0.9876, 0.633, 0.6451], ["O", 0.1995, 0.923, 0.8576], ["La", 0.7726, 0.9746, 0.8588], ["La", 0.0409, 0.2279, 0.9349], ["La", 0.1298, 0.5683, 0.6143], ["O", 0.2391, 0.6931, 0.7131], ["O", 0.505, 0.5071, 0.967], ["O", 0.2812, 0.0601, 0.7108], ["O", 0.9365, 0.7842, 0.698], ["O", 0.8974, 0.4662, 0.851], ["Ba", 0.5497, 0.1276, 0.7923], ["Ba", 0.9425, 0.8261, 0.6169], ["O", 0.5257, 0.008, 0.5822], ["Ba", 0.6367, 0.2695, 0.8657], ["O", 0.161, 0.8255, 0.5851], ["Ba", 0.4965, 0.2081, 0.6753], ["La", 0.7097, 0.6171, 0.6791], ["O", 0.1649, 0.3696, 0.5825], ["O", 0.5001, 0.4196, 0.8372], ["La", 0.0375, 0.3841, 0.8697], ["La", 0.2431, 0.9029, 0.7451], ["O", 0.1721, 0.0917, 0.9204], ["La", 0.4331, 0.7098, 0.7466], ["Ba", 0.0487, 0.0694, 0.6854], ["O", 0.3164, 0.7756, 0.6452], ["La", 0.375, 0.8396, 0.8648], ["O", 0.6761, 0.8437, 0.5845], ["Ba", 0.9325, 0.7156, 0.8679], ["Ba", 0.0678, 0.0227, 0.7973], ["La", 0.929, 0.8597, 0.9366], ["La", 0.4197, 0.3367, 0.9345], ["Ba", 0.796, 0.6339, 0.7432], ["O", 0.0256, 0.7934, 0.7712], ["O", 0.4914, 0.9961, 0.9667], ["O", 0.3398, 0.167, 0.9683], ["O", 0.0074, 0.0177, 0.5834], ["O", 0.6954, 0.8581, 0.9656], ["O", 0.8401, 0.1849, 0.5818], ["O", 0.1898, 0.3503, 0.9667], ["O", 0.8265, 0.6592, 0.9661], ["O", 0.9526, 0.48, 0.5821], ["La", 0.1624, 0.1077, 0.8748], ["O", 0.7728, 0.4662, 0.7848], ["O", 0.3377, 0.6682, 0.9676], ["La", 0.1465, 0.7923, 0.6754], ["O", 0.5326, 0.6575, 0.7021], ["O", 0.9237, 0.9402, 0.8899], ["O", 0.1903, 0.3507, 0.7069], ["O", 0.3552, 0.1659, 0.5846], ["La", 0.3071, 0.989, 0.9364], ["La", 0.7338, 0.0473, 0.6152], ["O", 0.2629, 0.583, 0.8518], ["O", 0.8078, 0.6349, 0.5828], ["O", 0.9882, 0.5014, 0.9672], ["O", 0.1261, 0.2523, 0.7699], ["O", 0.3805, 0.8441, 0.9121], ["O", 0.333, 0.6786, 0.5835], ["O", 0.79, 0.1542, 0.8916], ["O", 0.0014, 0.7054, 0.9178], ["Ba", 0.2725, 0.4292, 0.805], ["O", 0.1538, 0.8247, 0.9671], ["La", 0.1675, 0.6342, 0.9363], ["La", 0.6734, 0.3998, 0.6052], ["La", 0.803, 0.4807, 0.935], ["O", 0.5306, 0.196, 0.9152], ["O", 0.2193, 0.5844, 0.7729], ["O", 0.0118, 0.0303, 0.9679], ["Ba", 0.0454, 0.385, 0.7413], ["Ba", 0.4943, 0.6378, 0.6155], ["O", 0.602, 0.4805, 0.641], ["O", 0.4699, 0.9248, 0.7591]]}, "structure_after_r2scan": {"lattice_angstrom": [[9.228, 5.328, 0.0], [-9.228, 5.328, 0.0], [0.0, 0.0, 49.841]], "sites_fractional": [["Si", 0.9936, 0.4957, 0.5494], ["Si", 0.16, 0.828, 0.5513], ["Si", 0.9974, 0.0003, 0.5519], ["Si", 0.1653, 0.3385, 0.5514], ["Si", 0.3304, 0.6673, 0.5514], ["Si", 0.3372, 0.1617, 0.5517], ["Si", 0.4957, 0.496, 0.5503], ["Si", 0.6653, 0.8316, 0.5512], ["Si", 0.5013, 0.996, 0.5497], ["Si", 0.667, 0.3312, 0.5396], ["Si", 0.8205, 0.6546, 0.5508], ["Si", 0.8375, 0.1709, 0.5499], ["C", 0.1628, 0.6641, 0.5379], ["C", 0.3314, 0.9951, 0.5382], ["C", 0.1696, 0.1679, 0.5397], ["C", 0.3326, 0.5011, 0.5379], ["C", 0.499, 0.8304, 0.5375], ["C", 0.4981, 0.3302, 0.5369], ["C", 0.6617, 0.6639, 0.5376], ["C", 0.8318, 0.0001, 0.538], ["C", 0.6667, 0.1638, 0.5365], ["C", 0.832, 0.4992, 0.5352], ["C", 0.993, 0.8285, 0.5391], ["C", 0.9999, 0.3337, 0.5366], ["Si", 0.1666, 0.6662, 0.4999], ["Si", 0.3319, 0.9982, 0.5], ["Si", 0.167, 0.1665, 0.5007], ["Si", 0.3333, 0.5011, 0.5], ["Si", 0.4992, 0.8318, 0.4998], ["Si", 0.4986, 0.3328, 0.4983], ["Si", 0.6656, 0.6671, 0.4998], ["Si", 0.8335, 0.9999, 0.5], ["Si", 0.6668, 0.1652, 0.4981], ["Si", 0.8343, 0.5011, 0.4978], ["Si", 0.9982, 0.8325, 0.5004], ["Si", 0.0009, 0.3333, 0.4994], ["C", 0.1667, 0.5, 0.4868], ["C", 0.3333, 0.8333, 0.4868], ["C", 0.1667, 1.0, 0.4868], ["C", 0.3333, 0.3333, 0.4868], ["C", 0.5, 0.6667, 0.4868], ["C", 0.5, 0.1667, 0.4868], ["C", 0.6667, 0.5, 0.4868], ["C", 0.8333, 0.8333, 0.4868], ["C", 0.6667, 1.0, 0.4868], ["C", 0.8333, 0.3333, 0.4868], ["C", 0.0, 0.6667, 0.4868], ["C", 0.0, 0.1667, 0.4868], ["Si", 0.1667, 0.5, 0.4488], ["Si", 0.3333, 0.8333, 0.4488], ["Si", 0.1667, 1.0, 0.4488], ["Si", 0.3333, 0.3333, 0.4488], ["Si", 0.5, 0.6667, 0.4488], ["Si", 0.5, 0.1667, 0.4488], ["Si", 0.6667, 0.5, 0.4488], ["Si", 0.8333, 0.8333, 0.4488], ["Si", 0.6667, 1.0, 0.4488], ["Si", 0.8333, 0.3333, 0.4488], ["Si", 0.0, 0.6667, 0.4488], ["Si", 0.0, 0.1667, 0.4488], ["C", 0.1667, 0.6667, 0.4361], ["C", 0.3333, 0.0, 0.4361], ["C", 0.1667, 0.1667, 0.4361], ["C", 0.3333, 0.5, 0.4361], ["C", 0.5, 0.8333, 0.4361], ["C", 0.5, 0.3333, 0.4361], ["C", 0.6667, 0.6667, 0.4361], ["C", 0.8333, 0.0, 0.4361], ["C", 0.6667, 0.1667, 0.4361], ["C", 0.8333, 0.5, 0.4361], ["C", 0.0, 0.8333, 0.4361], ["C", 0.0, 0.3333, 0.4361], ["Si", 0.1667, 0.6667, 0.3983], ["Si", 0.3333, 0.0, 0.3983], ["Si", 0.1667, 0.1667, 0.3983], ["Si", 0.3333, 0.5, 0.3983], ["Si", 0.5, 0.8333, 0.3983], ["Si", 0.5, 0.3333, 0.3983], ["Si", 0.6667, 0.6667, 0.3983], ["Si", 0.8333, 0.0, 0.3983], ["Si", 0.6667, 0.1667, 0.3983], ["Si", 0.8333, 0.5, 0.3983], ["Si", 0.0, 0.8333, 0.3983], ["Si", 0.0, 0.3333, 0.3983], ["C", 1.0, 0.5, 0.3858], ["C", 0.1667, 0.8333, 0.3858], ["C", 0.0, 0.0, 0.3858], ["C", 0.1667, 0.3333, 0.3858], ["C", 0.3333, 0.6667, 0.3858], ["C", 0.3333, 0.1667, 0.3858], ["C", 0.5, 0.5, 0.3858], ["C", 0.6667, 0.8333, 0.3858], ["C", 0.5, 1.0, 0.3858], ["C", 0.6667, 0.3333, 0.3858], ["C", 0.8333, 0.6667, 0.3858], ["C", 0.8333, 0.1667, 0.3858], ["Si", 1.0, 0.5, 0.3478], ["Si", 0.1667, 0.8333, 0.3478], ["Si", 0.0, 0.0, 0.3478], ["Si", 0.1667, 0.3333, 0.3478], ["Si", 0.3333, 0.6667, 0.3478], ["Si", 0.3333, 0.1667, 0.3478], ["Si", 0.5, 0.5, 0.3478], ["Si", 0.6667, 0.8333, 0.3478], ["Si", 0.5, 1.0, 0.3478], ["Si", 0.6667, 0.3333, 0.3478], ["Si", 0.8333, 0.6667, 0.3478], ["Si", 0.8333, 0.1667, 0.3478], ["C", 0.1667, 0.6667, 0.3351], ["C", 0.3333, 0.0, 0.3351], ["C", 0.1667, 0.1667, 0.3351], ["C", 0.3333, 0.5, 0.3351], ["C", 0.5, 0.8333, 0.3351], ["C", 0.5, 0.3333, 0.3351], ["C", 0.6667, 0.6667, 0.3351], ["C", 0.8333, 0.0, 0.3351], ["C", 0.6667, 0.1667, 0.3351], ["C", 0.8333, 0.5, 0.3351], ["C", 0.0, 0.8333, 0.3351], ["C", 0.0, 0.3333, 0.3351], ["H", 0.1667, 0.6667, 0.3136], ["H", 0.3333, 0.0, 0.3136], ["H", 0.1667, 0.1667, 0.3136], ["H", 0.3333, 0.5, 0.3136], ["H", 0.5, 0.8333, 0.3136], ["H", 0.5, 0.3333, 0.3136], ["H", 0.6667, 0.6667, 0.3136], ["H", 0.8333, 0.0, 0.3136], ["H", 0.6667, 0.1667, 0.3136], ["H", 0.8333, 0.5, 0.3136], ["H", 0.0, 0.8333, 0.3136], ["H", 0.0, 0.3333, 0.3136], ["Si", 0.9962, 0.4993, 0.0005], ["Si", 0.1627, 0.8304, 0.9994], ["Si", 0.004, 0.0074, 0.0012], ["Si", 0.1731, 0.338, 0.0006], ["Si", 0.3323, 0.6667, 0.9991], ["Si", 0.3352, 0.1669, 0.0007], ["Si", 0.5032, 0.5036, 0.9996], ["Si", 0.6755, 0.8376, 0.9985], ["Si", 0.5013, 0.9984, 0.9987], ["Si", 0.6656, 0.3302, 0.0001], ["Si", 0.8313, 0.6648, 0.0005], ["Si", 0.836, 0.1678, 0.0003], ["C", 0.1657, 0.6664, 0.0123], ["C", 0.3334, 0.9976, 0.0117], ["C", 0.1711, 0.1706, 0.0133], ["C", 0.3369, 0.5037, 0.0125], ["C", 0.5031, 0.8332, 0.0109], ["C", 0.5014, 0.3349, 0.0124], ["C", 0.6682, 0.6691, 0.0124], ["C", 0.8357, 0.0027, 0.013], ["C", 0.667, 0.1648, 0.0122], ["C", 0.8308, 0.4986, 0.013], ["C", 0.9992, 0.8349, 0.0121], ["C", 0.0028, 0.3348, 0.0123], ["Si", 0.1666, 0.6667, 0.0503], ["Si", 0.3334, 0.9991, 0.0501], ["Si", 0.1675, 0.1676, 0.0508], ["Si", 0.3341, 0.5009, 0.0504], ["Si", 0.5008, 0.8332, 0.0497], ["Si", 0.5003, 0.3339, 0.0504], ["Si", 0.6666, 0.6672, 0.0503], ["Si", 0.8332, 0.0001, 0.0506], ["Si", 0.6664, 0.1659, 0.0503], ["Si", 0.8325, 0.4996, 0.0506], ["Si", 0.9997, 0.8334, 0.0503], ["Si", 0.0005, 0.3335, 0.0504], ["C", 0.1667, 0.5, 0.063], ["C", 0.3333, 0.8333, 0.063], ["C", 0.1667, 1.0, 0.063], ["C", 0.3333, 0.3333, 0.063], ["C", 0.5, 0.6667, 0.063], ["C", 0.5, 0.1667, 0.063], ["C", 0.6667, 0.5, 0.063], ["C", 0.8333, 0.8333, 0.063], ["C", 0.6667, 1.0, 0.063], ["C", 0.8333, 0.3333, 0.063], ["C", 0.0, 0.6667, 0.063], ["C", 0.0, 0.1667, 0.063], ["Si", 0.1667, 0.5, 0.101], ["Si", 0.3333, 0.8333, 0.101], ["Si", 0.1667, 1.0, 0.101], ["Si", 0.3333, 0.3333, 0.101], ["Si", 0.5, 0.6667, 0.101], ["Si", 0.5, 0.1667, 0.101], ["Si", 0.6667, 0.5, 0.101], ["Si", 0.8333, 0.8333, 0.101], ["Si", 0.6667, 1.0, 0.101], ["Si", 0.8333, 0.3333, 0.101], ["Si", 0.0, 0.6667, 0.101], ["Si", 0.0, 0.1667, 0.101], ["C", 0.1667, 0.6667, 0.1137], ["C", 0.3333, 0.0, 0.1137], ["C", 0.1667, 0.1667, 0.1137], ["C", 0.3333, 0.5, 0.1137], ["C", 0.5, 0.8333, 0.1137], ["C", 0.5, 0.3333, 0.1137], ["C", 0.6667, 0.6667, 0.1137], ["C", 0.8333, 0.0, 0.1137], ["C", 0.6667, 0.1667, 0.1137], ["C", 0.8333, 0.5, 0.1137], ["C", 0.0, 0.8333, 0.1137], ["C", 0.0, 0.3333, 0.1137], ["Si", 0.1667, 0.6667, 0.1516], ["Si", 0.3333, 0.0, 0.1516], ["Si", 0.1667, 0.1667, 0.1516], ["Si", 0.3333, 0.5, 0.1516], ["Si", 0.5, 0.8333, 0.1516], ["Si", 0.5, 0.3333, 0.1516], ["Si", 0.6667, 0.6667, 0.1516], ["Si", 0.8333, 0.0, 0.1516], ["Si", 0.6667, 0.1667, 0.1516], ["Si", 0.8333, 0.5, 0.1516], ["Si", 0.0, 0.8333, 0.1516], ["Si", 0.0, 0.3333, 0.1516], ["C", 1.0, 0.5, 0.1641], ["C", 0.1667, 0.8333, 0.1641], ["C", 0.0, 0.0, 0.1641], ["C", 0.1667, 0.3333, 0.1641], ["C", 0.3333, 0.6667, 0.1641], ["C", 0.3333, 0.1667, 0.1641], ["C", 0.5, 0.5, 0.1641], ["C", 0.6667, 0.8333, 0.1641], ["C", 0.5, 1.0, 0.1641], ["C", 0.6667, 0.3333, 0.1641], ["C", 0.8333, 0.6667, 0.1641], ["C", 0.8333, 0.1667, 0.1641], ["Si", 1.0, 0.5, 0.2021], ["Si", 0.1667, 0.8333, 0.2021], ["Si", 0.0, 0.0, 0.2021], ["Si", 0.1667, 0.3333, 0.2021], ["Si", 0.3333, 0.6667, 0.2021], ["Si", 0.3333, 0.1667, 0.2021], ["Si", 0.5, 0.5, 0.2021], ["Si", 0.6667, 0.8333, 0.2021], ["Si", 0.5, 1.0, 0.2021], ["Si", 0.6667, 0.3333, 0.2021], ["Si", 0.8333, 0.6667, 0.2021], ["Si", 0.8333, 0.1667, 0.2021], ["C", 0.1667, 0.6667, 0.2147], ["C", 0.3333, 0.0, 0.2147], ["C", 0.1667, 0.1667, 0.2147], ["C", 0.3333, 0.5, 0.2147], ["C", 0.5, 0.8333, 0.2147], ["C", 0.5, 0.3333, 0.2147], ["C", 0.6667, 0.6667, 0.2147], ["C", 0.8333, 0.0, 0.2147], ["C", 0.6667, 0.1667, 0.2147], ["C", 0.8333, 0.5, 0.2147], ["C", 0.0, 0.8333, 0.2147], ["C", 0.0, 0.3333, 0.2147], ["H", 0.1667, 0.6667, 0.2362], ["H", 0.3333, 0.0, 0.2362], ["H", 0.1667, 0.1667, 0.2362], ["H", 0.3333, 0.5, 0.2362], ["H", 0.5, 0.8333, 0.2362], ["H", 0.5, 0.3333, 0.2362], ["H", 0.6667, 0.6667, 0.2362], ["H", 0.8333, 0.0, 0.2362], ["H", 0.6667, 0.1667, 0.2362], ["H", 0.8333, 0.5, 0.2362], ["H", 0.0, 0.8333, 0.2362], ["H", 0.0, 0.3333, 0.2362], ["La", 0.6833, 0.1414, 0.933], ["O", 0.5256, 0.9875, 0.8388], ["O", 0.288, 0.0362, 0.7751], ["O", 0.4814, 0.5175, 0.7739], ["La", 0.6256, 0.5297, 0.8085], ["O", 0.5832, 0.5197, 0.906], ["Ba", 0.5185, 0.7241, 0.9327], ["O", 0.2023, 0.9703, 0.6485], ["O", 0.8413, 0.169, 0.9671], ["La", 0.4067, 0.5115, 0.8727], ["O", 0.9246, 0.3688, 0.9179], ["La", 0.3479, 0.9324, 0.6137], ["O", 0.4881, 0.4668, 0.5825], ["O", 0.6518, 0.3909, 0.7044], ["O", 0.0011, 0.163, 0.8472], ["O", 0.8503, 0.9574, 0.6443], ["La", 0.2929, 0.5125, 0.6821], ["Ba", 0.1891, 0.1979, 0.6145], ["O", 0.5792, 0.1417, 0.6314], ["Ba", 0.3242, 0.2432, 0.7417], ["O", 0.6606, 0.3186, 0.9671], ["O", 0.7638, 0.7594, 0.8286], ["O", 0.5163, 0.7542, 0.874], ["O", 0.2088, 0.4102, 0.6425], ["Ba", 0.9887, 0.5492, 0.8029], ["O", 0.2224, 0.3773, 0.9046], ["O", 0.9698, 0.5976, 0.646], ["O", 0.1393, 0.8886, 0.8531], ["La", 0.7248, 0.9438, 0.8566], ["La", 0.0319, 0.2158, 0.9375], ["La", 0.1156, 0.5274, 0.6144], ["O", 0.22, 0.6422, 0.7122], ["O", 0.5074, 0.5086, 0.9666], ["O", 0.2581, 0.0121, 0.7114], ["O", 0.9224, 0.7412, 0.6991], ["O", 0.8425, 0.4308, 0.8511], ["Ba", 0.5261, 0.0771, 0.7897], ["Ba", 0.9344, 0.7964, 0.615], ["O", 0.5264, 0.0053, 0.5819], ["Ba", 0.5835, 0.2302, 0.864], ["O", 0.1567, 0.8274, 0.5842], ["Ba", 0.4781, 0.1686, 0.6752], ["La", 0.7051, 0.5742, 0.6777], ["O", 0.1615, 0.36, 0.5835], ["O", 0.4472, 0.3827, 0.839], ["La", 0.9773, 0.3472, 0.8722], ["La", 0.2079, 0.8458, 0.7442], ["O", 0.1619, 0.0785, 0.9189], ["La", 0.3925, 0.6453, 0.7469], ["Ba", 0.03, 0.0209, 0.6837], ["O", 0.3002, 0.7304, 0.6446], ["La", 0.3217, 0.8027, 0.8617], ["O", 0.6661, 0.8296, 0.5842], ["Ba", 0.8704, 0.6775, 0.8686], ["Ba", 0.0393, 0.9581, 0.7989], ["La", 0.9255, 0.8535, 0.9381], ["La", 0.3929, 0.3358, 0.9356], ["Ba", 0.7543, 0.5763, 0.7433], ["O", 0.9907, 0.7364, 0.7714], ["O", 0.5022, 0.9968, 0.9651], ["O", 0.3363, 0.1644, 0.9679], ["O", 0.9942, 0.0067, 0.5843], ["O", 0.701, 0.8482, 0.9656], ["O", 0.8376, 0.1877, 0.5823], ["O", 0.1882, 0.346, 0.9672], ["O", 0.8249, 0.6584, 0.9674], ["O", 0.9625, 0.4885, 0.5811], ["La", 0.1134, 0.0671, 0.874], ["O", 0.7231, 0.4101, 0.7858], ["O", 0.3214, 0.663, 0.9662], ["La", 0.1325, 0.7493, 0.6748], ["O", 0.5179, 0.598, 0.7041], ["O", 0.8855, 0.9156, 0.8909], ["O", 0.1712, 0.303, 0.7083], ["O", 0.3717, 0.167, 0.5844], ["La", 0.3116, 0.9838, 0.9364], ["La", 0.7339, 0.0299, 0.6136], ["O", 0.2079, 0.5471, 0.8516], ["O", 0.7858, 0.6081, 0.5822], ["O", 0.9794, 0.4956, 0.968], ["O", 0.0866, 0.1861, 0.7706], ["O", 0.319, 0.8082, 0.9081], ["O", 0.3265, 0.6753, 0.5844], ["O", 0.7441, 0.1256, 0.8863], ["O", 0.9713, 0.6823, 0.9166], ["Ba", 0.2168, 0.3673, 0.807], ["O", 0.149, 0.8214, 0.9662], ["La", 0.1341, 0.6034, 0.9353], ["La", 0.6219, 0.3535, 0.6032], ["La", 0.7646, 0.4836, 0.9349], ["O", 0.5188, 0.2041, 0.9154], ["O", 0.1713, 0.5171, 0.7723], ["O", 0.0137, 0.0295, 0.9685], ["Ba", 0.0068, 0.3178, 0.7406], ["Ba", 0.4884, 0.628, 0.6162], ["O", 0.5677, 0.4328, 0.6406], ["O", 0.4335, 0.8633, 0.7583]]}, "definitions": "The barrier for holes is the channel's valence edge less the insulator's, and that for electrons is the insulator's conduction edge less the channel's. By our own rule, the glass's valence edge passes over one filled level for every 20 anions, which in oxides usually puts it 0.2 to 0.7 eV under the highest, and with nitrogen can put it further. Its conduction edge passes over up to as many empty levels that are spread over fewer than ten atoms.", "notes_on_the_results": {"known_limit": "Against 12 measured cases on GaN and SiC, ten of this method's conduction edges were within about 0.8 eV, as often high as low. MgO's was about 3 eV too low, and that of an oxide of Al and Ti 1.5 eV too high. So a change in the barrier for electrons between insulators was no better than predicting none. "}, "run_times": ["r²SCAN and HSE06 on the channel's crystal (8 atoms): 8 s on 16 vCPUs (Intel Xeon).", "melt, quench and vibrations of the glass with PET-MAD, 6 runs (92 atoms): 1,150 to 1,596 s each on 4 vCPUs (AMD EPYC).", "r²SCAN relaxation of the glass in the DFT code, 6 runs (92 atoms): 134 to 683 s each on 16 vCPUs (AMD EPYC, Intel Xeon).", "levels of the glass in the DFT code, once with HSE06 and twice with dielectric-dependent PBE0, 6 runs (92 atoms): 277 to 799 s each on 16 vCPUs (AMD EPYC, Intel Xeon).", "melt and quench of the insulator on the channel with PET-MAD, 10 runs (265 atoms): 785 to 1,496 s each on 16 vCPUs (AMD EPYC, Intel Xeon).", "r²SCAN relaxation of the stack in the DFT code, 10 runs (361 atoms): 229 to 478 s each on 16 vCPUs (AMD EPYC, Intel Xeon)."]}